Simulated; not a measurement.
{"formula": "InGaSe3", "space_group": "C2/m", "property": "Bader charges", "method": {"name": "r²SCAN+rVV10, with Bader's analysis of the density", "program": "our DFT code", "known_error": "In our tests on over 100 crystals, our DFT code's and VASP's mean charges of an element differed by 0.01 e in the median, and by about 0.3 e at most, in perchlorates, where our DFT code's match a calculation with all the electrons."}, "notes": ["Sites are numbered by element in the order of the structure's list, and are given only where an element's atoms differ by 0.05 e or more.", "A Bader charge is not an oxidation state: in a salt it's usually smaller, and in an alloy it also counts how the atoms share the space.", "Our own script averages the atoms' charges, and gives any maximum of the density on a bond between two like atoms of a non-metal or metalloid to those atoms."], "caution": "The crystal's structure or ground state is in some doubt; see the notes after the results.", "values": {"mean_charges_e": {"In": 1.18, "Ga": 1.04, "Se": -0.74}, "charges_of_unlike_sites_e": {"Se1": -0.69, "Se2": -0.85, "Se3": -0.68}, "mean_basin_volumes_Å3": {"In": 19.2, "Ga": 15.0, "Se": 32.6}}, "structure": {"cell": {"a": 13.216, "b": 3.848, "c": 10.424, "beta": 94.82}, "sites": [["In", "4i", 0.1564, 0, 0.3845], ["Ga", "4i", 0.4219, 0, 0.1975], ["Se", "4i", 0.1457, 0, 0.9085], ["Se", "4i", 0.3595, 0, 0.424], ["Se", "4i", 0.3936, 0, 0.7819]], "relaxed_in": "r²SCAN+rVV10", "starting_structure": "a calculated one from the Alexandria database"}, "ground_state": {"method": "r²SCAN+rVV10", "program": "our DFT code", "energy_above_hull_meV_per_atom": 81, "magnetic_order": "none"}, "notes_on_the_results": {"notes": ["The remaining notes are on the crystal's structure and ground state.", "The crystal lies 81 meV per atom above another structure of this formula, one from the Materials Project in space group P6_1.", "At its size, the gap in r²SCAN+rVV10 is typically 20 to 40% too narrow, by our tests, and can be under half the real one."]}, "run_times": {"this_property": ["Our DFT code, r²SCAN+rVV10 single point with Bader charges (10 atoms, 160 k-points): 15 s on 16 vCPUs (Intel Xeon)."]}}